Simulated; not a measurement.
{"formula": "Sr2HoTaO6", "space_group": "P2_1/c", "property": "band gap", "method": {"name": "HSE06, without phonons or spin–orbit coupling, but for the values that name the coupling", "program": "our DFT code"}, "notes": ["HSE06's band edges were sought on its k-mesh, at points where the ground state's bands lie at or near their edges, and where its own levels pointed to a narrower gap. So a place that symmetry doesn't fix is usually taken from those bands, and is only rough.", "Real 4f levels can lie within the gap, and absorb light below it.", "Coordinates of k are in the reciprocal axes of the conventional cell.", "The remaining notes are on the crystal's structure and ground state.", "Ho is calculated as trivalent, with its 4f electrons held in the core, so their moment and levels are left out. Its PAW file is pslibrary's, regenerated with an added f projector that was set by agreement with VASP.", "The ground state's values with spin–orbit coupling are our DFT code's without it, plus the changes that VASP finds in r²SCAN, since our DFT code can't add it with our PAW files that hold 4f electrons in the core."], "values": {"band_gap_eV": 5.49, "gap_type": "indirect", "valence_top_at": "near k = (0.17, 0, −0.34)", "conduction_bottom_at": "Γ", "least_direct_gap_eV": 5.55, "least_direct_gap_at": "Γ", "band_gap_with_spin_orbit_eV": 5.4, "least_direct_gap_with_spin_orbit_eV": 5.45}, "structure": {"cell": {"a": 5.799, "b": 5.867, "c": 10.051, "beta": 125.05}, "sites": [["Sr", "4e", 0.2577, 0.035, 0.7497], ["Ho", "2a", 0, 0, 0], ["Ta", "2d", 0.5, 0, 0.5], ["O", "4e", 0.1856, 0.0224, 0.2647], ["O", "4e", 0.2672, 0.6989, 0.0403], ["O", "4e", 0.3472, 0.2261, 0.0436]], "relaxed_in": "r²SCAN", "starting_structure": "a calculated one from the Materials Project"}, "ground_state": {"method": "r²SCAN", "program": "our DFT code", "energy_above_hull_meV_per_atom": 0, "band_gap_eV": 4.43, "band_gap_with_spin_orbit_eV": 4.35, "magnetic_order_without_4f_moments": "none"}, "notes_on_the_results": {"notes": ["At their nearest, the two edges' k-points lie 0.22 Å⁻¹ apart.", "The gap with spin–orbit coupling is HSE06's, less the 0.09 eV that the coupling takes from the gap in VASP's r²SCAN on this structure. That is only an estimate. The least direct gap with it is estimated in the same way. The coupling can't be added in our DFT code, since our PAW files with 4f electrons in the core are only scalar-relativistic."], "on_the_method": {"known_error": "In our tests on 35 oxides of early transition metals to which it gave over 4 eV, HSE06's gap was always wider than the measured one, mostly an edge of absorption, by 1.0 eV on average."}}, "run_times": {"this_property": ["Our DFT code, HSE06 single point with band energies (20 atoms, 24 k-points, bands at 8 k-points): 1.7 min on 16 vCPUs (AMD EPYC)."]}}